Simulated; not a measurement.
{"formula": "Au2PdGa", "space_group": "Fmmm", "property": "Bader charges", "method": {"name": "r²SCAN, with Bader's analysis of the density", "program": "our DFT code", "known_error": "In our tests on over 100 crystals, our DFT code's and VASP's mean charges of an element differed by 0.01 e in the median, and by about 0.3 e at most, in perchlorates, where our DFT code's match a calculation with all the electrons."}, "notes": ["Sites are numbered by element in the order of the structure's list, and are given only where an element's atoms differ by 0.05 e or more.", "A Bader charge is not an oxidation state: in a salt it's usually smaller, and in an alloy it also counts how the atoms share the space.", "Our own script averages the atoms' charges, and gives any maximum of the density on a bond between two like atoms of a non-metal or metalloid to those atoms.", "Electrons between the atoms, as in an electride, count as an atom's unless the density has a maximum there.", "The values leave out spin–orbit coupling."], "structure": {"cell": {"a": 7.817, "b": 7.928, "c": 8.414}, "sites": [["Au", "8f", 0.25, 0.25, 0.25], ["Au", "8g", 0.1874, 0, 0], ["Pd", "8h", 0, 0.3131, 0], ["Ga", "8i", 0, 0, 0.2592]], "relaxed_in": "r²SCAN", "starting_structure": "a calculated one from the Alexandria database"}, "values": {"mean_charges_e": {"Au": -0.33, "Pd": -0.12, "Ga": 0.77}, "charges_of_unlike_sites_e": {"Au1": -0.37, "Au2": -0.28}, "mean_basin_volumes_Å3": {"Au": 18.8, "Pd": 15.8, "Ga": 11.8}}, "ground_state": {"method": "r²SCAN", "program": "our DFT code", "energy_above_hull_meV_per_atom": 48, "magnetic_order": "none"}, "run_times": {"this_property": ["Our DFT code, r²SCAN single point with Bader charges (8 atoms, 9×9×9 k-mesh): 31 s on 4 vCPUs (AMD EPYC)."]}}